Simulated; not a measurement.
{"formula": "AgInW2O8", "space_group": "P2/c", "property": "point defect", "of": {"defect": "In on W's site"}, "method": {"name": "HSE06 supercell at one k-point, with the atoms held where r²SCAN left them after a search in PBEsol, and corrected for its size", "program": "VASP 6.6.1, with our DFT code for the band gap and the permittivities, and pydefect 0.10.1 for the correction"}, "notes": ["Charges from −1 to −3 were calculated, in a supercell of 96 atoms whose images lie 11.6 Å apart. There, at one mean-value k-point, away from Γ, VASP relaxed nine defect structures with PBEsol, and then, with r²SCAN, the best at each charge that the defect held. A relaxation stops, often at its first step in the second functional, once it is predicted to gain under 4 meV more in the first or 8 meV in the second, and that gain is counted. One that runs out of steps may have up to 50 meV left. The size correction (after Kumagai and Oba) uses a static permittivity of 11.0 to 17.4 by axis.", "Each charge's spin was chosen at a k-point that splits degenerate levels, and in PBEsol unless another came close there, so a higher one may be the true one. Only the nearest neighbours are listed, so longer bonds may be left out.", "In such a compound of W, HSE06's gap may be too wide as well as too narrow, and the levels' depths err with it.", "The remaining notes are on the crystal's structure and ground state.", "r²SCAN puts Cu's and Ag's filled d levels too high, so such a compound's gap is typically 0.8 to 1.5 eV too narrow, and can close."], "caution": "Some of these results are doubtful; see the notes after them.", "values": {"host_band_gap_eV": 3.52, "stable_charges": [0, -1, -2, -3], "further_charges_may_be_stable": true, "transition_levels": [{"charges": "0/-1", "above_valence_band_eV": null, "below_conduction_band_eV": null}, {"charges": "-1/-2", "above_valence_band_eV": 1.02, "below_conduction_band_eV": 2.5}, {"charges": "-2/-3", "above_valence_band_eV": 2.66, "below_conduction_band_eV": 0.86}]}, "structure": {"cell": {"a": 10.271, "b": 5.84, "c": 5.039, "beta": 90.84}, "sites": [["Ag", "2e", 0, 0.186, 0.25], ["In", "2f", 0.5, 0.1858, 0.25], ["W", "4g", 0.2597, 0.3223, 0.7549], ["O", "4g", 0.1476, 0.1319, 0.6197], ["O", "4g", 0.1714, 0.4051, 0.0622], ["O", "4g", 0.369, 0.3961, 0.4514], ["O", "4g", 0.3847, 0.1234, 0.8963]], "relaxed_in": "r²SCAN", "starting_structure": "a calculated one from the Materials Project"}, "ground_state": {"method": "r²SCAN", "program": "our DFT code", "energy_above_hull_meV_per_atom": 0, "magnetic_order": "none"}, "notes_on_the_results": {"notes": ["VASP then ran HSE06 on four of the defect's structures and on the perfect cell, with the atoms held. Those are the states that were stable in r²SCAN or might become so, and the hybrid hasn't tested any other charge. The valence-band top is the perfect cell's highest level, moved by r²SCAN's step from its k-point to the true top, and the gap of 3.5 eV is HSE06's by our DFT code. These values leave out spin–orbit coupling, which narrows the ground state's gap by 0.08 eV.", "As the Fermi level rises through the gap, the defect's charge goes from 0 to −1, then −2, then −3. (0/−1) isn't settled: at a charge of 0, a further hole may well be held like the one before it, but this method can't show by how much. (−1/−2) lies 1.02 eV above the valence-band top and 2.50 eV below the conduction-band bottom. (−2/−3) lies 2.66 eV above the valence-band top and 0.86 eV below the conduction-band bottom. It isn't known whether the defect can turn positive.", "Counting from the valence-band top, the study from r²SCAN's energies, in the same gap, has (0/−1) not settled; (−1/−2) at 1.34 eV; (−2/−3) at 2.66 eV.", "At a charge of −3, it has 6 O at 1.99 to 2.42 Å, where W had 6 O at 1.73 to 2.22 Å. At a charge of −2, with one unpaired electron and 87% of the atoms' spin on one O and two Ag, it has 6 O at 2.05 to 2.38 Å, where W had 6 O at 1.73 to 2.22 Å. At a charge of −1, with two unpaired electrons and 80% of the atoms' spin on one O and two Ag, it has 6 O at 2.07 to 2.32 Å, where W had 6 O at 1.73 to 2.22 Å.", "At a charge of −1, HSE06 leaves a force of 1.3 eV/Å, net of any in the perfect cell, on an atom, so that state might gain up to some tenths of an eV by relaxing.", "Another form of this crystal is 3 meV per atom lower, so this one may be unstable to a distortion that this supercell can't hold."], "on_the_method": {"known_error": "This sort of defect wasn't checked systematically, but donors' levels deeper than 0.1 eV were 0.3 eV from measured ones on average, and anion vacancies' 0.5 eV."}}, "run_times": {"this_property": ["Our DFT code, r²SCAN single point (24 atoms, 36 k-points): 15 s on 4 vCPUs (AMD EPYC).", "Our DFT code, HSE06 single point with band energies (24 atoms, 36 k-points, bands at 6 k-points): 3.8 min on 16 vCPUs (AMD EPYC).", "Our DFT code, r²SCAN single point with band energies (24 atoms, 64 k-points, bands at 4 k-points): 21 s on 4 vCPUs (AMD EPYC).", "Our DFT code, r²SCAN DFPT Γ-point phonons, permittivity and Born charges with their ground state (24 atoms, 48 k-points, further k-points of its own for the field's response): 87 s on 16 vCPUs (AMD EPYC).", "pydefect, finite-size charge corrections, 23 runs: 2 to 6 s each on 4 vCPUs, summing to 69 s.", "Its runs, timed or not, include those on the perfect crystal, and the semilocal search for the defect's structures."]}}